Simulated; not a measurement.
{"formula": "Ag2ZnGeS4", "space_group": "Pmn2_1", "property": "piezoelectric response", "method": {"name": "r²SCAN, from the Berry phases and stresses of strained cells, the Born charges and the vibrations at Γ, at 0 K", "program": "dft", "known_error": "In our tests of r²SCAN on three crystals like wurtzite, d₃₃ was 2 to 20% from the measured one, and a soft crystal's coefficients, or those whose electrons' and atoms' parts largely cancel, can be much further off."}, "notes": ["The coefficients are the independent ones of one domain, in Voigt's notation, with x along a and y in the plane of a and b. e is for a held strain, and d for a free crystal. Both change sign in the inverted crystal.", "The remaining notes are on the crystal's structure and ground state.", "r²SCAN puts Cu's and Ag's filled d levels too high, so such a compound's gap is typically 0.6 to 1.1 eV too narrow, and can close."], "caution": "The crystal's structure or ground state is in some doubt; see the notes after the results.", "structure": {"cell": {"a": 7.454, "b": 7.086, "c": 6.503}, "sites": [["Ag", "4b", 0.242, 0.1668, 0], ["Zn", "2a", 0, 0.3572, 0.4791], ["Ge", "2a", 0, 0.6607, 0.9846], ["S", "2a", 0, 0.3774, 0.8408], ["S", "2a", 0, 0.6516, 0.3269], ["S", "4b", 0.2446, 0.823, 0.8866]], "relaxed_in": "r²SCAN", "starting_structure": "a calculated one from the Alexandria database"}, "values": {"largest_longitudinal_e_C_per_m2": 0.31, "largest_longitudinal_d_pC_per_N": 6.3, "largest_shear_d_pC_per_N": 13.8, "size_of_hydrostatic_d_pC_per_N": 0.2, "largest_longitudinal_g_mV_m_per_N": 79.4, "largest_thickness_coupling_k2_percent": 1.0, "largest_shear_thickness_coupling_k2_percent": 3.8, "largest_clamped_film_e31f_C_per_m2": 0.38, "largest_harvesting_figure_GPa": 1.9, "e_C_per_m2": {"e15": -0.12, "e24": -0.21, "e31": -0.09, "e32": -0.19, "e33": 0.31}, "d_pC_per_N": {"d15": -7.0, "d24": -13.8, "d31": -0.7, "d32": -4.6, "d33": 5.0}, "elastic_constants_GPa": {"C11": 92.6, "C12": 46.8, "C13": 36.5, "C22": 96.1, "C23": 55.3, "C33": 117, "C44": 15.3, "C55": 17.2, "C66": 15.4}}, "ground_state": {"method": "r²SCAN", "program": "dft", "energy_above_hull_meV_per_atom": 13, "magnetic_order": "none"}, "notes_on_the_results": {"notes": ["The longitudinal e is largest in size along c, at +0.31 C/m². Of that, −0.60 comes from the electrons with the atoms held, and +0.91 from the atoms' shifts.", "A plate's most nearly longitudinal thickness vibration has a coupling k² of up to 1.0%, with the plate's normal along c. Along it, the static permittivity with the cell held is 9.2, and the stiffness against stretching is 117 GPa. A shear thickness vibration's k² is up to 3.8%, with the normal along b. Its motion is along (x, y, z) = (0.00, 0.00, 1.00), with an e of 0.21 C/m² in size and a stiffness at zero field of 15.3 GPa. The static permittivity along that normal is 8.4.", "In a film that its substrate holds in the plane, the transverse coefficient e₃₁,f, which is the charge on its faces for a stretch in the plane, is up to 0.38 C/m² in size, with the film's normal along (x, y, z) = (0.00, 0.91, 0.42). With that normal, e₃₁,f is +0.38 C/m² for a stretch along (x, y, z) = (0.00, −0.42, 0.91), against +0.05 for one across that. Of the +0.38, −0.63 comes from the electrons with the atoms held, and +1.01 from the atoms' shifts. The harvesting figure e₃₁,f²/ε is up to 1.9 GPa, with the normal along (x, y, z) = (0.00, 0.91, 0.42), where the film's relative permittivity is 8.6.", "In size, the largest longitudinal d is 6.3 pC/N, along (x, y, z) = (0.00, 0.86, 0.51). The largest voltage coefficient g of a plate with electrodes on its faces, which is d over the free crystal's permittivity, both along its normal, is 79.4 mV m/N, along (x, y, z) = (0.00, 0.86, 0.50). The largest shear coefficient of any cut is 13.8 pC/N in size, with the field along b, and the shear in a plane that contains the field. The hydrostatic coefficient, which is the polarisation that an equal pressure on all sides gives, is 0.2 pC/N in size. For a field along the polar axis, in whichever sense gives the larger result, the least of the three principal strain coefficients is −4.6 pC/N.", "The remaining notes are on the crystal's structure and ground state.", "The crystal lies 13 meV per atom above another structure of this formula, one from the Materials Project in space group I-4."]}, "run_times": {"this_property": ["r²SCAN DFPT Γ-point phonons, permittivity and Born charges with their ground state (16 atoms, 72 k-points, 294-point k-mesh for the density and further k-points of its own for the field's response): 3.1 min on 16 vCPUs (AMD EPYC).", "r²SCAN single point with Berry-phase polarisation (16 atoms, 5×5×5 k-mesh): 27 s on 4 vCPUs (AMD EPYC).", "r²SCAN single point with Berry-phase polarisation, 6 runs (16 atoms, 5×5×5 k-mesh): 12 to 14 s each on 16 vCPUs (AMD EPYC), summing to 80 s.", "Together these used 73 vCPU-minutes."]}}